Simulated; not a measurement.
{"subject": "Segregation of Si in place of W to the coincidence interface of tetragonal WSi2(110) with N-terminated TiN(111)", "series": ["Guests in place of W at the coincidence interface of tetragonal WSi2(110) with N-terminated TiN(111), in which the guest changes", "Si in place of W at the interfaces of WSi2 (C11b), in which the other material or the faces that meet changes"], "method": "Plane-wave PAW r²SCAN, at a cutoff of 510 eV, with no spin–orbit coupling, zero-point energy or entropy. The periodic cell has 141 sites and one guest for every 0.71 nm² of the interface, 9.0 Å from its images. Its size is fixed, and its second interface, whose atoms are held, is 14.3 Å away across the WSi2. The learned potential PET-MAD proposed forms at the interface from 41 starts. r²SCAN relaxed 2 of those forms, mostly the likeliest to be lowest. The perfect crystal, in a cell of 81 sites, was searched likewise. A guest beside a vacancy wasn't tried, and a large one may lie lower there. Nor was it tried on the sites of the TiN or inside that, where it may lie lower. Relaxations ran to 0.015 eV/Å, looser than the program's default, on 6 k-points with a Gaussian smearing of 0.25 eV. Each energy is a single point on 35 k-points, at a smearing of 0.15 eV, with a search for lower electronic states, extrapolated to no smearing. In those the program solves a few k-points and interpolates to the rest, which isn't its default, and the search's trials take a coarser mesh. The other cells' meshes are about as dense. The other methods are such single points on r²SCAN's lowest structures, scaled to their own volume of WSi2: PBEsol (480 eV, lengths × 0.9988) and RPBE (480 eV, lengths × 1.011). Neighbours are an element's atoms up to 1.25 times as far as its nearest. A segregation energy is a form's energy less that of the guest's lowest form in the perfect crystal, so a negative one means that the interface binds it. The perfect crystal's lowest form was also relaxed in r²SCAN in a cell of 432 sites. That changes its lowest energy by -0.20 eV in r²SCAN, -0.11 eV in PBEsol and -0.11 eV in RPBE, and the segregation energies count from there. Whether the guest would dissolve or precipitate isn't tested.", "known_errors": "In our tests on 6 cases at interfaces, twice the area moved the lowest segregation energy by 0.04 eV on average (8% of the mean size, and at most 0.11 eV), and the change in the work of separation by 0.07 eV on average (8% of the mean size, and at most 0.18 eV). Harder searches on other potentials found a form over 0.05 eV lower, in the bulk or at the interface, in none of 20 random cases, and on the faces in 4 of 20. None of those tests had a compound wire or SiO2. In MoSi2 and WSi2 a defect's energy can converge slowly with the cell's size. So a weak binding's sign may differ at a lower coverage. ", "lab_check": "Too few measurements could be compared to pass or fail our segregation energies at interfaces. Against the only one, a loosely measured enthalpy at Al's interface with Al₂O₃, r²SCAN bound the guest too weakly, by 57% of the measured size.", "clean_interface": {"method": "r²SCAN", "surface_cells_of_wire_and_partner": [4, 9], "angle_between_their_shortest_lattice_vectors_deg": 0.2, "wire_strain_percent": 0, "partner_principal_strains_percent": [1.2, 0.4], "wire_thickness_A": 14.3, "partner_thickness_A": 9.5, "wire_atoms_in_a_full_layer": 12, "wire_atoms_added_at_the_interface": 6, "wires_outer_layers": [{"atoms": 6, "spacing_from_the_partners_first_layer_A": 1.13}, {"atoms": 12, "spacing_from_the_partners_first_layer_A": 3.4}], "pairs_across_the_interface": {"Si-N": {"shortest_A": 1.7, "within_2.18_A": {"pairs_per_nm2": 12.7, "mean_A": 1.81}}, "Si-Ti": {"shortest_A": 2.63, "within_3.25_A": {"pairs_per_nm2": 14.1, "mean_A": 2.88}}, "W-N": {"shortest_A": 2.03, "within_2.8_A": {"pairs_per_nm2": 8.5, "mean_A": 2.15}}, "W-Ti": {"shortest_A": 2.76, "within_3.86_A": {"pairs_per_nm2": 8.5, "mean_A": 2.94}}}, "work_of_separation_J_m2": 3.21, "parted_face": "The faces keep the interface's own arrangement or number of atoms, so they aren't both perfect.", "work_of_adhesion_against_a_perfect_face_J_m2": 2.51, "work_of_parting_one_layer_within_the_wire_J_m2": 4.5, "found_by": "learned potentials' searches over translations and the number of the wire's formula units, with the lowest forms relaxed in r²SCAN. The orientation and termination were chosen, and the interface was kept sharp."}, "in_the_perfect_crystal": [{"form": "in place of W", "r²SCAN": {"site_without_the_guest": {"neighbours": "10 Si at a mean 2.61 Å and 4 W at a mean 3.21 Å", "Voronoi_volume_A3": 13.4}, "guest_off_that_site_A": 0.41, "guest_to_neighbours_A": {"Si": [2.41, 2.41, 2.62, 2.62, 2.67, 2.67, 2.67, 2.68, 2.97, 2.98], "W": [2.92, 2.93, 3.56, 3.56]}, "guest_Voronoi_volume_A3": 13.8, "largest_move_of_the_host_A": 0.16, "guest_Bader_charge_e": 0.07}}], "at_the_interface": [{"form": "off its site, 0.3 Å from the plane, towards the TiN, with one W site (the tightest) left empty 3.2 Å away", "such_places_per_nm2": 1.41, "r²SCAN": {"site_without_the_guest": {"neighbours": "3 N at a mean 2.15 Å, 4 Si at a mean 2.63 Å and 3 W at a mean 2.99 Å", "Voronoi_volume_A3": 12.7}, "guest_off_that_site_A": 3.25, "guest_to_neighbours_A": {"N": [1.83, 1.83, 1.84]}, "guest_Voronoi_volume_A3": 11.8, "largest_move_of_the_host_A": 0.3, "guest_Bader_charge_e": 2.06, "segregation_energy_eV": -5.27}}, {"form": "off its site, on the plane, with one W site left empty 2.5 Å away", "such_places_per_nm2": 1.41, "r²SCAN": {"site_without_the_guest": {"neighbours": "3 N at a mean 2.15 Å, 5 Si at a mean 2.78 Å, 3 W at a mean 3.06 Å and 3 Ti at a mean 2.89 Å", "Voronoi_volume_A3": 12.8}, "guest_off_that_site_A": 2.55, "guest_to_neighbours_A": {"N": [1.8, 1.84], "Si": [2.3, 2.46, 2.73]}, "guest_Voronoi_volume_A3": 12.4, "largest_move_of_the_host_A": 1.42, "guest_Bader_charge_e": 1.31, "segregation_energy_eV": -4.23}}], "lowest_form": {"segregation_energy_eV": {"r²SCAN": -5.27, "PBEsol": -4.81, "RPBE": -4.58}, "agreement": "The methods agree on the sign. In r²SCAN, PBEsol and RPBE the interface binds the guest. They span 0.69 eV, or 13% of the largest."}, "cohesion": {"method": "The cell is parted between its two materials by 13 Å of vacuum, with a dipole correction, and relaxed. The change in the work of separation is the guest's energy on the faces less that in its lowest form at the interface (Rice and Wang's measure), so a positive one strengthens it and a negative one embrittles it. This is ideal brittle parting, with no plasticity, and it matters only as far as the guest gathers there. r²SCAN relaxed 2 of the potential's forms on the faces. The two materials stay joined at the cell's second interface.", "lab_check": "This sort missed its lab check, of the sign of a guest's effect on adhesion. With the guest in the lowest form that counted on either face, r²SCAN (in some cases r²SCAN+rVV10) had the right sign in 12 of 13 cases where it lowers a measured adhesion, and in 6 of 11 where it raises one (3 of 11 before we found values on oxides' faces unsound, and stopped counting them). With the guest kept on the wire's face those were 9 of 13 and 9 of 11. Most of the measurements are loose, and a bare face can be far more reactive than a real one.", "doubts": ["Some of these results are doubtful; see the notes after them."], "with_the_guest_on_the_face_of_the_wire": {"form": "in place of W, 0.7 Å beneath the outermost plane of the face of WSi2, though open to the vacuum", "r²SCAN": {"site_without_the_guest": {"neighbours": "5 Si at a mean 2.49 Å and 2 W at a mean 2.75 Å"}, "guest_to_neighbours_A": {"Si": [2.37, 2.41], "W": [2.5, 2.77]}, "largest_move_of_the_host_A": 1.99, "guest_Bader_charge_e": -0.07, "change_in_work_function_eV": -0.17, "segregation_energy_eV": -7.43}, "change_in_work_of_separation_eV_per_guest": {"r²SCAN": -2.16, "PBEsol": -2.27, "RPBE": -2.15}}, "with_the_guest_on_the_face_of_the_other_material": {"form": "1.1 Å beyond the outermost plane of the face of TiN, with one W site left empty on the other face", "r²SCAN": {"site_without_the_guest": {"neighbours": "4 Si at a mean 2.46 Å and 3 W at a mean 2.82 Å"}, "guest_to_neighbours_A": {"N": [1.84, 1.84, 1.85]}, "largest_move_of_the_host_A": 1.36, "guest_Bader_charge_e": 2.02, "change_in_work_function_eV": -0.79}}, "notes_on_the_results": {"doubts": ["A form that counts on the faces moves three or more of the host's atoms by over 0.6 Å in this narrow cell, so its energy may depend on the coverage. ", "So its faces are metastable, and the value of a guest that disturbs them is unsure by up to about 0.8 eV."]}}, "structure": {"about": "The lowest form at the interface, relaxed in r²SCAN, in Å, from the guest outwards. The interface is normal to z.", "cell": [[9.029, 0.0, 0.0], [4.46, 7.851, 0.0], [0.211, 0.855, 23.809]], "atoms": "Si 0.00 0.00 0.00; N 0.12 1.62 0.84; N -1.32 -0.79 0.99; N 1.47 -0.72 0.83; Si -2.20 -1.32 -0.44; W -1.10 -0.60 -2.39; Si 1.12 0.70 -2.36; Ti -1.59 0.99 2.15; Ti 0.10 -1.93 2.11; Ti 1.50 0.86 2.32; Si 1.45 2.57 -0.05; Si 2.96 -0.03 -0.05; Si 1.10 -1.99 -2.38; Si -1.23 2.00 -2.37; N 2.82 1.63 0.75; N 0.02 -0.01 3.37; N -3.07 1.87 1.03; N 0.13 -3.62 1.04; Ti -0.04 3.49 2.16; Ti -3.03 -1.78 2.13; Ti 3.02 -1.79 2.18; W 3.34 -0.61 -2.42; Si -1.11 -3.27 -2.36; W 1.08 3.27 -2.41; Si -3.43 0.71 -2.36; N -2.99 0.00 3.32; N -1.46 -2.63 3.32; N -1.46 2.59 3.43; N 1.52 2.60 3.41; N 3.04 0.00 3.40; N 1.55 -2.60 3.42; Si 3.34 1.99 -2.43; Si -3.47 -1.96 -2.40; Si -0.06 0.03 -4.68; Ti -1.43 -0.88 4.54; N -4.70 -0.75 0.94; N -2.96 -3.76 0.96; Ti 1.55 -0.89 4.59; Ti 0.03 1.77 4.61; W -4.38 -2.56 -0.07; Ti 3.03 3.49 2.17; Ti 4.56 0.88 2.14; Si 2.20 -1.28 -4.63; Si -0.08 2.64 -4.62; W -0.06 -2.59 -4.67; W 2.18 1.33 -4.69; Si -2.30 -1.28 -4.66; W -2.33 1.32 -4.67; Ti 0.07 -3.50 4.58; Ti -3.00 1.75 4.61; Ti 3.04 1.73 4.64; N -1.46 0.85 5.80; N 0.04 -1.75 5.81; N 1.54 0.86 5.82; N -4.45 -2.62 3.37; N 4.51 2.60 3.40; Si 5.39 3.12 -0.08; Si 4.44 0.03 -4.64; Ti -4.48 -0.84 4.59; Si 2.23 -3.90 -4.66; Ti -2.91 -3.52 4.60; Si -2.30 -3.91 -4.64; N -2.94 -1.75 5.81; N 3.08 -1.74 5.82; N 0.04 3.49 5.85; W 5.55 3.28 -2.48; Si -5.70 -3.28 -2.21; Si 4.42 2.64 -4.68; N -5.94 -3.48 1.05; W -4.56 -2.60 -4.64; Ti 0.06 -0.02 7.05; Si 1.05 0.68 -6.94; W -1.21 -0.63 -6.94; Si 1.04 -1.95 -6.94; Si -1.24 1.98 -6.93; N 3.04 3.49 5.83; N 4.56 0.87 5.85; Ti 6.18 3.57 2.26; Ti -2.97 0.01 7.03; Ti 1.58 -2.62 7.02; Ti -1.41 -2.62 7.07; W 3.30 -0.64 -6.93; Ti 3.10 0.02 7.06; Ti -1.48 2.60 7.11; W 1.02 3.30 -6.93; Si -1.18 -3.24 -6.94; Ti 1.57 2.60 7.14; Si -3.47 0.68 -6.93; Si 3.27 1.98 -6.95; Si -3.47 -1.95 -6.92; N 0.04 1.62 8.09; Ti -5.94 -3.50 4.60; N 1.56 -0.88 8.20; N -1.42 -0.87 8.26; Ti 4.56 2.59 7.05; N -2.92 1.76 8.12; Ti -4.43 -2.60 7.19; N 3.05 1.77 8.13; N 0.10 -3.47 8.27; N 6.05 3.49 5.82; Si -0.12 0.01 -9.23; N -4.43 -0.90 8.12; N -2.83 -3.44 8.15; W 5.53 3.29 -6.94; W 2.13 1.34 -9.20; Si 2.15 -1.29 -9.20; Si -5.70 -3.24 -6.93; Si -0.11 2.65 -9.20; W -0.09 -2.59 -9.22; W -2.38 1.33 -9.20; Si -2.34 -1.28 -9.23; Si 0.07 1.06 9.83; W 0.09 -1.72 9.76; Si 2.28 -0.46 9.87; Si -2.17 -0.45 9.92; Si 4.38 0.01 -9.21; Si 2.16 -3.90 -9.22; Si -2.34 -3.90 -9.20; Si 4.40 2.65 -9.23; W -2.27 2.15 10.13; W -4.61 -2.60 -9.20; Si 2.52 -3.12 9.83; Si -2.29 -3.11 9.89; W 2.37 2.15 10.15; N -6.05 -3.44 8.09; Si 0.01 3.48 10.32; W -4.44 -1.66 10.17; Si 4.58 0.88 10.28; Si 4.55 3.53 9.92; Si 1.00 0.65 -11.49; W -1.26 -0.64 -11.50; Si -1.30 1.97 -11.41; Si 0.98 -1.96 -11.62; W 3.24 -0.64 -11.42; W 0.99 3.30 -11.43; Si -3.51 0.68 -11.44; Si -1.22 -3.24 -11.56; Si 3.23 2.00 -11.49; Si -3.50 -1.95 -11.48; W 5.48 3.30 -11.50; Si -5.77 -3.23 -11.48"}, "run_times": ["relaxations with the learned potential PET-MAD, which propose the guest's sites, 3 runs (81 to 141 atoms): 67 to 251 s each on 16 vCPUs (AMD EPYC).", "r²SCAN relaxation, 13 runs (81 to 141 atoms): 47 to 878 s each on 8 vCPUs (AMD EPYC, Intel Xeon).", "r²SCAN single point, with a search for lower electronic states, in the DFT code, 4 runs (81 atoms): 194 to 560 s each on 8 vCPUs (AMD EPYC).", "PBEsol stresses of the perfect crystal, for its lattice, in the DFT code (3 atoms): 22 s on 16 vCPUs (AMD EPYC).", "PBEsol single point, with a search for lower electronic states, in the DFT code, 4 runs (81 atoms): 87 to 263 s each on 8 vCPUs (AMD EPYC, Intel Xeon).", "RPBE stresses of the perfect crystal, for its lattice, in the DFT code (3 atoms): 25 s on 16 vCPUs (AMD EPYC).", "RPBE single point, with a search for lower electronic states, in the DFT code, 4 runs (81 atoms): 73 to 252 s each on 8 vCPUs (AMD EPYC).", "r²SCAN single point, with a search for lower electronic states, in the DFT code, 3 runs (141 atoms): 364 to 541 s each on 16 vCPUs (AMD EPYC).", "PBEsol single point, with a search for lower electronic states, in the DFT code, 5 runs (141 atoms): 24 to 34 s each on one H200.", "RPBE single point, with a search for lower electronic states, in the DFT code, 5 runs (141 atoms): 21 to 38 s each on one H200.", "r²SCAN single point, with a search for lower electronic states, in the DFT code, 3 runs (141 atoms): 55 to 97 s each on one H200.", "r²SCAN relaxation (432 atoms): 18 s on one H100.", "r²SCAN single point, with a search for lower electronic states, in the DFT code, 2 runs (432 atoms): 51 to 82 s each on one H100.", "PBEsol single point, with a search for lower electronic states, in the DFT code, 2 runs (432 atoms): 27 to 29 s each on one H100.", "RPBE single point, with a search for lower electronic states, in the DFT code, 2 runs (432 atoms): 22 to 31 s each on one H100."]}